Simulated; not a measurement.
{"material": "amorphous SiO₂/largely crystalline HfO₂ with an oxide layer of 50% Ba and 50% Ga", "family": "dipole layers between amorphous silica and largely crystalline hafnia", "design": {"dopant": "Ga", "codopant": "Ba", "share": 50}, "added_cations_1e14_per_cm2": {"Ba": 3.63, "Ga": 3.63}, "method": "Learned potentials made this structure. NEP89 quenched the two films, and PET-MAD relaxed them, and then, with every mass set to 25 u, melted the middle of the stack at 5000 K, held it at 3200 K for 4.5 ps, cooled it to 1400 K in 9 ps and then to 100 K, and relaxed it. r²SCAN at 500 eV (PAW, Γ point, dipole correction) then relaxed it for up to 12 steps, towards 0.12 eV/Å. Atoms tagged 0 stayed where the potentials put them, and those tagged 2 moved as one body. The undoped stacks' and crystalline oxides' values were calculated beforehand in the DFT code, with the same PAW files. A threshold shift is the vacuum step of a blank, which is the same stack with a layer of HfO₂, less this stack's.", "check_against_measurements": "This method missed its check: for six elements, differences between mean shifts were 0.32 V off, where 0.25 was allowed and predicting no change gives 0.44. That supports a large change's direction, and not its size. The other quantities are unchecked. No measured shift was compared for Ba. No measured shift was compared for Ga.", "limits": "There is no silicon channel, gate metal or fixed charge, and the layer was put at the interface by hand. The potentials have no explicit long-range electrostatics. PET-MAD's energies favour large dipoles more than r²SCAN's do, so it probably exaggerates differences between layers. The slab's free faces can set its gap. The melt's height is fixed by an assumed volume for each oxide, which the added thickness mostly repeats.", "note": "This is one small glass. Its step scatters from glass to glass by 0.6 to 1.2 V, depending on the layer, so only the mean of many is a prediction. A state's shares are as the DFT code divides it among the atoms, and another division would give other shares.", "zero_of_the_shifts": "The blank only adds HfO₂ to HfO₂, which should shift nothing, yet its vacuum step lies 0.26 ± 0.05 V from that of the stack with no layer, for an unknown cause. So the zero of these shifts is unsure by about that much, and those from the blank were mostly more negative than the measured ones.", "threshold_shift_of_all_cells_V": {"mean": -0.695, "standard_error": 0.082, "cells": 128, "mean_from_the_stack_with_no_layer": -0.43}, "r2SCAN": {"vacuum_step_hafnia_less_silica_eV": -0.796, "slab_gap_eV": 3.827, "highest_filled_state_shares": {"O": 0.96, "Si": 0.0, "Hf": 0.04, "Ba": 0.0, "Ga": 0.0}, "lowest_empty_state_shares": {"O": 0.48, "Si": 0.02, "Hf": 0.41, "Ba": 0.03, "Ga": 0.06}, "threshold_shift_V": -1.058, "largest_force_left_eV_per_angstrom": 0.205, "dopants": {"Ba": {"effective_coordination_number": 6.22, "oxygen_bond_angstrom": 2.793, "share_of_its_oxygens_on_Si": 0.35, "share_of_its_oxygens_on_Hf": 0.69}, "Ga": {"effective_coordination_number": 3.93, "oxygen_bond_angstrom": 1.843, "share_of_its_oxygens_on_Si": 0.56, "share_of_its_oxygens_on_Hf": 0.44}}, "Si_O_Si_bridges": 44, "oxygens_on_one_Si": 9, "O_O_bonds": 0}, "structure_from_the_learned_potentials": {"cell_angstrom": [10.5, 10.5, 29.0], "elements": "O O O O O O O O O O Si O O Si O Si O Si Si Si O O Si O Si Si O O O O O O O O O Si Si Si Si O O O O Si Si Si Si O O O O O O Si O Si Si Si O Si Si O O O Si O O O O O O O Hf O O Hf O O O Hf Hf O Hf O Hf Hf Hf Hf O Hf O O Hf O O O Hf Hf Hf O O O O O O O O O O O O Hf Hf O Hf Hf O O O Hf O O Hf O O O O O Hf O O O O O O Hf O O Hf O O O O Hf O Ba O Ga Ba Ga O O O O O Ba O Ga Ba Ga O O", "tags": "000000101001100110010111001110000001011111110011010100101011101010111111111211222211112211212122112222211112221211221211111121212122122122112222111111111111111111", "positions_angstrom": [[5.554, 1.892, 6.138], [6.562, 4.452, 5.629], [10.26, 9.547, 7.575], [0.335, 1.472, 8.694], [4.855, 10.169, 7.502], [3.696, 0.195, 5.161], [4.461, 4.671, 11.944], [0.95, 10.071, 5.248], [1.683, 6.709, 14.879], [6.982, 8.707, 7.603], [5.445, 3.518, 6.432], [3.319, 7.725, 13.114], [7.259, 0.211, 11.748], [2.313, 3.588, 6.065], [0.058, 5.784, 7.84], [3.404, 7.455, 9.421], [2.163, 5.256, 12.709], [0.138, 5.9, 6.226], [1.889, 1.726, 8.297], [4.927, 8.075, 12.918], [4.656, 7.613, 8.407], [2.104, 7.122, 8.536], [1.993, 6.809, 13.32], [9.137, 6.022, 11.766], [2.177, 0.62, 5.621], [10.296, 10.442, 8.903], [6.942, 4.807, 12.083], [2.591, 0.625, 12.012], [9.169, 3.392, 12.054], [8.821, 9.131, 5.544], [3.919, 3.954, 5.974], [5.776, 3.847, 8.022], [0.394, 7.495, 5.876], [2.238, 0.575, 7.23], [6.264, 9.827, 5.362], [5.737, 10.479, 11.252], [7.304, 8.705, 5.99], [3.48, 1.971, 11.795], [0.878, 6.244, 9.138], [9.066, 8.73, 11.766], [9.701, 0.786, 12.234], [6.043, 5.625, 9.824], [3.307, 8.738, 10.356], [2.844, 4.867, 11.118], [7.601, 5.665, 6.072], [6.919, 4.729, 8.826], [9.775, 2.227, 13.011], [8.852, 2.271, 14.362], [7.612, 5.646, 7.694], [3.602, 6.17, 10.407], [9.173, 5.46, 5.625], [0.711, 9.755, 10.032], [2.057, 3.175, 7.613], [10.387, 9.056, 6.032], [8.861, 0.014, 9.709], [5.102, 0.3, 6.018], [5.637, 5.599, 11.372], [5.566, 8.991, 8.368], [1.414, 5.13, 10.197], [8.776, 10.302, 11.321], [8.41, 4.618, 11.371], [7.103, 7.134, 5.535], [5.66, 7.138, 11.846], [1.957, 2.213, 5.199], [9.955, 7.398, 11.465], [1.336, 4.87, 5.715], [5.803, 9.682, 9.844], [0.687, 7.464, 12.574], [2.733, 3.23, 11.079], [10.391, 7.251, 9.944], [2.874, 1.298, 9.501], [8.13, 4.202, 9.81], [1.1, 4.44, 17.244], [8.412, 4.947, 19.115], [5.721, 4.052, 19.493], [1.225, 7.198, 22.306], [3.61, 2.515, 13.402], [6.325, 5.794, 17.753], [8.224, 5.833, 23.782], [9.975, 4.533, 23.411], [4.727, 1.949, 22.309], [4.727, 5.83, 23.778], [10.14, 2.612, 19.315], [8.234, 2.286, 20.095], [8.168, 4.722, 17.08], [4.913, 4.113, 17.459], [6.473, 9.782, 23.408], [6.478, 4.537, 23.409], [0.811, 2.484, 13.39], [6.48, 2.123, 19.192], [6.473, 8.31, 22.016], [2.136, 6.234, 17.736], [1.224, 1.948, 22.31], [9.964, 8.558, 18.194], [1.224, 8.638, 23.831], [8.223, 0.58, 23.786], [2.787, 5.895, 19.697], [8.196, 9.709, 17.869], [9.973, 9.784, 23.409], [2.976, 3.059, 22.025], [9.975, 3.06, 22.023], [8.222, 8.639, 23.828], [4.728, 3.39, 23.836], [9.958, 5.872, 17.22], [1.24, 7.103, 20.147], [4.306, 7.77, 16.774], [9.596, 3.225, 17.043], [4.721, 0.58, 23.781], [9.975, 8.309, 22.019], [2.975, 8.311, 22.019], [1.26, 2.027, 20.259], [8.224, 7.198, 22.304], [2.943, 2.031, 19.007], [8.469, 0.099, 16.189], [4.724, 7.198, 22.304], [2.976, 4.533, 23.411], [6.67, 0.179, 18.69], [1.226, 5.829, 23.779], [6.814, 3.135, 17.3], [6.63, 5.806, 19.748], [9.753, 0.734, 18.494], [7.691, 5.711, 15.439], [9.935, 6.512, 19.27], [3.193, 4.19, 18.704], [8.226, 3.39, 23.836], [7.334, 8.184, 16.921], [9.972, 5.781, 21.824], [1.305, 2.541, 17.881], [8.225, 1.947, 22.311], [4.692, 1.695, 20.131], [1.224, 3.387, 23.839], [2.967, 0.532, 21.825], [0.609, 0.738, 16.002], [2.975, 5.782, 21.825], [9.97, 0.531, 21.826], [0.827, 10.158, 17.695], [4.724, 8.638, 23.832], [6.472, 0.532, 21.825], [5.964, 6.948, 16.019], [2.55, 0.092, 18.567], [1.222, 0.579, 23.783], [6.476, 5.782, 21.821], [6.478, 3.06, 22.022], [2.973, 9.785, 23.409], [4.949, 5.024, 15.705], [9.548, 7.724, 15.308], [0.524, 4.658, 19.321], [2.591, 7.403, 16.397], [4.601, 9.507, 19.667], [2.371, 10.265, 10.396], [4.342, 2.211, 17.482], [4.626, 6.79, 20.02], [8.164, 7.217, 20.113], [1.592, 8.91, 16.313], [5.702, 7.908, 14.295], [6.16, 3.323, 14.058], [4.998, 1.46, 11.337], [2.145, 3.631, 13.834], [2.577, 0.207, 14.558], [9.505, 1.614, 15.981], [5.004, 9.621, 12.439], [1.973, 4.042, 15.551]]}, "structure_after_r2SCAN": {"cell_angstrom": [10.5, 10.5, 29.0], "elements": "O O O O O O O O O O Si O O Si O Si O Si Si Si O O Si O Si Si O O O O O O O O O Si Si Si Si O O O O Si Si Si Si O O O O O O Si O Si Si Si O Si Si O O O Si O O O O O O O Hf O O Hf O O O Hf Hf O Hf O Hf Hf Hf Hf O Hf O O Hf O O O Hf Hf Hf O O O O O O O O O O O O Hf Hf O Hf Hf O O O Hf O O Hf O O O O O Hf O O O O O O Hf O O Hf O O O O Hf O Ba O Ga Ba Ga O O O O O Ba O Ga Ba Ga O O", "tags": "000000101001100110010111001110000001011111110011010100101011101010111111111211222211112211212122112222211112221211221211111121212122122122112222111111111111111111", "positions_angstrom": [[5.554, 1.892, 6.138], [6.562, 4.452, 5.629], [10.26, 9.547, 7.575], [0.335, 1.472, 8.694], [4.855, 10.169, 7.502], [3.696, 0.195, 5.161], [4.376, 4.509, 11.812], [0.95, 10.071, 5.248], [1.288, 6.316, 14.699], [6.982, 8.707, 7.603], [5.445, 3.518, 6.432], [3.154, 7.639, 13.208], [7.17, 0.246, 11.72], [2.313, 3.588, 6.065], [0.058, 5.784, 7.84], [3.406, 7.406, 9.423], [2.108, 5.177, 12.651], [0.138, 5.9, 6.226], [1.889, 1.726, 8.297], [4.75, 8.032, 12.91], [4.656, 7.613, 8.407], [2.073, 7.136, 8.566], [1.816, 6.71, 13.241], [8.976, 6.113, 11.788], [2.177, 0.62, 5.621], [10.296, 10.442, 8.903], [6.789, 4.851, 12.032], [2.415, 0.536, 12.055], [9.045, 3.5, 12.149], [8.821, 9.131, 5.544], [3.919, 3.954, 5.974], [5.776, 3.847, 8.022], [0.394, 7.495, 5.876], [2.238, 0.575, 7.23], [6.264, 9.827, 5.362], [5.633, 10.459, 11.276], [7.304, 8.705, 5.99], [3.278, 1.895, 11.836], [0.83, 6.266, 9.144], [8.993, 8.794, 11.731], [9.632, 0.874, 12.183], [6.039, 5.674, 9.768], [3.264, 8.64, 10.419], [2.76, 4.763, 11.081], [7.601, 5.665, 6.072], [6.919, 4.729, 8.826], [9.583, 2.266, 13.057], [8.472, 2.105, 14.239], [7.612, 5.646, 7.694], [3.613, 6.037, 10.323], [9.173, 5.46, 5.625], [0.677, 9.708, 10.02], [2.057, 3.175, 7.613], [10.387, 9.056, 6.032], [8.844, 0.055, 9.684], [5.102, 0.3, 6.018], [5.461, 5.58, 11.261], [5.566, 8.991, 8.368], [1.352, 5.143, 10.19], [8.699, 10.368, 11.292], [8.279, 4.683, 11.399], [7.103, 7.134, 5.535], [5.427, 7.092, 11.808], [1.957, 2.213, 5.199], [9.847, 7.445, 11.406], [1.336, 4.87, 5.715], [5.742, 9.678, 9.852], [0.634, 7.459, 12.421], [2.546, 3.136, 11.066], [10.257, 7.227, 9.888], [2.849, 1.225, 9.507], [8.094, 4.199, 9.838], [0.371, 4.089, 17.144], [7.55, 4.584, 18.901], [4.807, 3.656, 19.167], [0.27, 6.773, 22.078], [3.351, 2.454, 13.43], [5.403, 5.403, 17.506], [7.27, 5.408, 23.553], [9.021, 4.108, 23.182], [3.773, 1.524, 22.08], [3.773, 5.405, 23.55], [9.152, 2.178, 19.067], [7.246, 1.886, 19.77], [7.318, 4.319, 16.91], [3.91, 3.781, 17.028], [5.519, 9.357, 23.18], [5.523, 4.112, 23.18], [0.547, 2.618, 13.638], [5.455, 1.748, 18.78], [5.519, 7.884, 21.788], [1.458, 5.926, 17.559], [0.27, 1.522, 22.082], [9.148, 8.14, 18.022], [0.269, 8.213, 23.603], [7.268, 0.155, 23.557], [1.871, 5.486, 19.519], [7.359, 9.35, 17.678], [9.018, 9.359, 23.18], [2.021, 2.634, 21.796], [9.021, 2.634, 21.794], [7.267, 8.214, 23.6], [3.774, 2.964, 23.607], [9.201, 5.446, 17.0], [0.32, 6.719, 19.934], [3.641, 7.581, 16.505], [8.673, 2.761, 16.975], [3.767, 0.155, 23.552], [9.021, 7.884, 21.79], [2.02, 7.886, 21.79], [0.314, 1.642, 20.015], [7.27, 6.772, 22.075], [2.029, 1.656, 18.852], [7.612, -0.254, 15.98], [3.77, 6.773, 22.076], [2.022, 4.108, 23.182], [5.774, -0.229, 18.407], [0.271, 5.404, 23.551], [5.88, 2.823, 16.895], [5.683, 5.393, 19.516], [8.918, 0.298, 18.291], [6.987, 5.324, 15.25], [9.03, 6.172, 19.047], [2.29, 3.784, 18.52], [7.271, 2.965, 23.607], [6.669, 7.702, 16.837], [9.018, 5.356, 21.595], [0.468, 2.162, 17.611], [7.271, 1.522, 22.082], [3.787, 1.295, 19.905], [0.27, 2.962, 23.61], [2.013, 0.106, 21.596], [-0.2, 0.291, 15.839], [2.021, 5.357, 21.596], [9.016, 0.106, 21.597], [0.015, 9.695, 17.518], [3.77, 8.213, 23.604], [5.518, 0.107, 21.596], [5.247, 6.618, 15.815], [1.724, -0.289, 18.355], [0.267, 0.154, 23.554], [5.522, 5.357, 21.593], [5.523, 2.635, 21.793], [2.019, 9.36, 23.181], [4.267, 4.807, 15.29], [8.743, 7.343, 15.076], [-0.25, 4.322, 19.092], [1.931, 7.115, 16.255], [3.784, 9.111, 19.494], [2.337, 10.188, 10.414], [3.562, 1.814, 17.347], [3.724, 6.39, 19.817], [7.226, 6.82, 19.893], [0.82, 8.528, 16.112], [5.59, 7.829, 14.245], [5.889, 3.18, 13.808], [4.834, 1.412, 11.422], [2.046, 3.683, 13.987], [2.055, 0.256, 14.706], [8.732, 1.206, 15.837], [4.907, 9.569, 12.434], [1.938, 3.704, 15.811]]}, "run_times": ["melt and quench of 2 cells with the learned potential PET-MAD, 64 runs (162 atoms): 2,363 to 5,085 s each on 4 vCPUs (AMD EPYC, Intel Xeon).", "r²SCAN relaxation, 128 runs (162 atoms): 105 to 721 s each on 16 vCPUs (AMD EPYC, Intel Xeon).", "HSE06 single point, 4 runs (162 atoms): 420 to 1,134 s each on 16 vCPUs (AMD EPYC, Intel Xeon)."]}